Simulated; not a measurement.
{"formula": "Mg4NiRh", "space_group": "I422", "property": "electric field gradients and quadrupole couplings", "method": {"name": "r²SCAN", "program": "our DFT code", "known_error": "In our tests on 74 crystals, 83 quadrupole couplings of various elements lay typically 10% from the measured ones, and within 25% four times in five, though small ones can be far off."}, "notes": ["The gradients are for atoms at rest. Vzz is the tensor's principal value of largest size. A coupling is the size of eQVzz/h, for the isotope's tabulated quadrupole moment Q (Stone, IAEA, INDC(NDS)-0833, 2021).", "The gradient at Ni is less sure than the known error says. In our repeats of gradients over 0.3 × 10²¹ V/m² that passed our other checks, our DFT code's and VASP's sizes differed by over a quarter at 17 of 48 sites of Ni and 12 of 44 of Ir, against 4% of all others."], "caution": "Some of these results are doubtful; see the notes after them.", "values": {"sites": {"Mg": {"Vzz_1e21_V_per_m2": -2.51, "asymmetry": 0.64, "Vzz_axis": "at 23° to its shortest bond (to Rh)", "isotope": "25Mg", "quadrupole_coupling_size_MHz": 12.1, "highest_NQR_line_MHz": 3.39}, "Ni": {"Vzz_1e21_V_per_m2": -8.42, "asymmetry": 0.0, "isotope": "61Ni", "quadrupole_coupling_size_MHz": 33.0, "highest_NQR_line_MHz": 16.5}, "Rh": {"Vzz_1e21_V_per_m2": -13.5, "asymmetry": 0.0}}}, "structure": {"cell": {"a": 6.177, "c": 5.534}, "sites": [["Mg", "8j", 0.3182, 0.8182, 0.25], ["Ni", "2a", 0, 0, 0], ["Rh", "2b", 0, 0, 0.5]], "relaxed_in": "r²SCAN", "starting_structure": "a calculated one, made by putting other elements into a structure from the Materials Project or the Crystallography Open Database and relaxing it with the learned potential PET-OMat"}, "ground_state": {"method": "r²SCAN", "program": "our DFT code", "energy_above_hull_meV_per_atom": 16, "magnetic_order": "none"}, "notes_on_the_results": {"notes": ["At Ni and Rh, a coarser mesh of k-points may change the gradient by up to a quarter, or by 0.04 × 10²¹ V/m² where it is small."]}, "run_times": {"this_property": ["Our DFT code, r²SCAN single point with electric field gradients (6 atoms, 16×16×16 k-mesh): 15 s on 16 vCPUs (AMD EPYC).", "Our DFT code, r²SCAN single point with electric field gradients (6 atoms, 12×12×12 k-mesh): 29 s on 4 vCPUs (AMD EPYC).", "Together these used 5.9 vCPU-minutes."]}}